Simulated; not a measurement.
{"material": "amorphous Hf₀.₇B₀.₃O₁.₅₉N₀.₁₈ on 4H-SiC", "family": "amorphous insulators on GaN and silicon carbide", "design": {"channel": "4H-SiC", "host": "Hf", "guest": "B", "share": 0.3, "nitrogen": 0.1}, "what": "one cell of amorphous Hf₀.₇B₀.₃O₁.₅₉N₀.₁₈", "formula": "Hf28B12N8O62", "method": "Quenched from the melt with the learned potential PET-MAD, which also gave the vibrations, and relaxed with its cell in r²SCAN (our DFT code). The gap with vibrations is from one snapshot, so its difference from the gap at rest is noisy. A gap is at Γ. It passes over one filled level for every 20 anions, and up to as many empty ones that are spread over fewer than ten atoms. The optical permittivity is from r²SCAN in VASP.", "check_against_measurements": {"summary": "Barriers for holes were compared with 18 photoemission values from three groups, mostly of simple oxides on GaN. A change of insulator within one group's values was 0.63 eV off, against 1.03 eV for predicting no change, but among the metal oxides alone it was hardly better than predicting no change. Barriers for electrons failed the same check (1.6 eV off, no better than no change), and oxynitrides, the interface's own dipole and the other properties are unchecked.", "properties": {"barrier for holes": {"bar": "missed, with an error in a change of 0.63 eV, where 0.5 was allowed and predicting no change gives 1.03", "least_change_taken_as_resolved": "0.65 eV"}}, "failed": {"barrier for electrons": "an error in a change of 1.63 eV, against a bar of 0.50 and 1.60 for predicting no change"}}, "known_limit": "Against 12 measured cases on GaN and SiC, ten of this method's conduction edges were within about 0.8 eV, as often high as low. MgO's was about 3 eV too low, and that of an oxide of Al and Ti 1.5 eV too high. So a change in the barrier for electrons between insulators was no better than predicting none.", "caveats": ["By our own rule, a cell is partly crystallised if its cations' strongest Bragg peak is over half a perfect crystal's. Glassy ones have 0.15 to 0.4 of it, and some lie between.", "The hybrid's gaps of these glasses can miss those of real films by about 2 eV either way. Silica's is 9.9 eV against a measured 8.9 (Afanas'ev and Stesmans, 2000), and MgO's barriers on GaN are 2.3 eV for holes and 0.1 for electrons, against a measured 1.2 and 2.8 (Supardan and colleagues, 2019)."], "quench_ps": 14.1, "partly_crystallised": false, "density_g_cm3": 7.736, "optical_permittivity_zz": 4.159, "gap_ev": {"r2scan": 4.305, "hse06": 5.321, "dielectric_dependent_pbe0": 5.995, "dielectric_dependent_pbe0_with_vibrations": 5.791}, "cations": {"B": {"anions_around": 3.0, "median_bond_angstrom": 1.386}, "Hf": {"anions_around": 6.536, "median_bond_angstrom": 2.14}}, "largest_force_left_ev_angstrom": 0.015, "structure_from_learned_potential": {"lattice_angstrom": [[11.072, 0.0, 0.0], [0.0, 11.072, 0.0], [0.0, 0.0, 11.072]], "sites_fractional": [["O", 0.1827, 0.0837, 0.9722], ["B", 0.1753, 0.5867, 0.9349], ["O", 0.6926, 0.1768, 0.2523], ["N", 0.3912, 0.9666, 0.5379], ["B", 0.2121, 0.3722, 0.9785], ["O", 0.8626, 0.6917, 0.0813], ["B", 0.6938, 0.2995, 0.9571], ["O", 0.3421, 0.7202, 0.651], ["O", 0.273, 0.7285, 0.4247], ["Hf", 0.322, 0.3839, 0.7022], ["O", 0.928, 0.9888, 0.9301], ["Hf", 0.5276, 0.8248, 0.0252], ["O", 0.1522, 0.4246, 0.6351], ["Hf", 0.7399, 0.5468, 0.1546], ["O", 0.9294, 0.7213, 0.813], ["O", 0.1964, 0.8976, 0.718], ["O", 0.0525, 0.8732, 0.4135], ["Hf", 0.726, 0.9975, 0.2574], ["B", 0.6677, 0.0766, 0.0006], ["O", 0.4888, 0.4411, 0.0798], ["O", 0.593, 0.8795, 0.5713], ["B", 0.0651, 0.719, 0.092], ["Hf", 0.6231, 0.1944, 0.7359], ["O", 0.9681, 0.1705, 0.1311], ["Hf", 0.6108, 0.7643, 0.7403], ["O", 0.4666, 0.1655, 0.8209], ["N", 0.0837, 0.6007, 0.0283], ["O", 0.2164, 0.6789, 0.8732], ["B", 0.9044, 0.1939, 0.4592], ["Hf", 0.86, 0.4871, 0.4018], ["O", 0.9219, 0.4503, 0.8071], ["O", 0.5678, 0.6335, 0.0987], ["Hf", 0.9203, 0.7733, 0.3186], ["O", 0.537, 0.7749, 0.3625], ["O", 0.6898, 0.8268, 0.9051], ["Hf", 0.5598, 0.3031, 0.2037], ["O", 0.2513, 0.2678, 0.911], ["Hf", 0.0054, 0.3284, 0.6844], ["O", 0.8335, 0.0921, 0.439], ["Hf", 0.4448, 0.1354, 0.4836], ["O", 0.0572, 0.8298, 0.0439], ["Hf", 0.6841, 0.7103, 0.467], ["Hf", 0.3922, 0.1033, 0.9684], ["N", 0.539, 0.6462, 0.579], ["O", 0.7676, 0.787, 0.6325], ["O", 0.1934, 0.0231, 0.4447], ["N", 0.0621, 0.1952, 0.8105], ["Hf", 0.911, 0.0809, 0.7781], ["Hf", 0.9561, 0.7734, 0.6438], ["O", 0.4529, 0.1951, 0.1082], ["O", 0.7295, 0.0374, 0.7384], ["O", 0.981, 0.2016, 0.5549], ["O", 0.4409, 0.4494, 0.8114], ["Hf", 0.1862, 0.565, 0.4944], ["O", 0.111, 0.6993, 0.5898], ["O", 0.6608, 0.362, 0.8542], ["O", 0.7463, 0.546, 0.9701], ["O", 0.4312, 0.8398, 0.1993], ["O", 0.6732, 0.8536, 0.1442], ["O", 0.1798, 0.3745, 0.0942], ["N", 0.7138, 0.3386, 0.0743], ["O", 0.8983, 0.6868, 0.4877], ["O", 0.1287, 0.9925, 0.2434], ["Hf", 0.0495, 0.0166, 0.0894], ["O", 0.0443, 0.507, 0.3873], ["O", 0.758, 0.0453, 0.0737], ["Hf", 0.2304, 0.8688, 0.5441], ["Hf", 0.5314, 0.4564, 0.4864], ["Hf", 0.8434, 0.2774, 0.1962], ["N", 0.3633, 0.5117, 0.5678], ["O", 0.4908, 0.2901, 0.3765], ["O", 0.8947, 0.2899, 0.3783], ["O", 0.6037, 0.1151, 0.5628], ["O", 0.3727, 0.2476, 0.5992], ["O", 0.7688, 0.875, 0.4001], ["B", 0.5081, 0.8739, 0.293], ["Hf", 0.8228, 0.8586, 0.0242], ["Hf", 0.5663, 0.5363, 0.9022], ["Hf", 0.1092, 0.5054, 0.2063], ["O", 0.6889, 0.1747, 0.9248], ["O", 0.5035, 0.5398, 0.3302], ["O", 0.7109, 0.4145, 0.2886], ["O", 0.2519, 0.5299, 0.3179], ["N", 0.7809, 0.6436, 0.3074], ["O", 0.9298, 0.9572, 0.6452], ["O", 0.6099, 0.3471, 0.6253], ["O", 0.3685, 0.9157, 0.9628], ["O", 0.6807, 0.5878, 0.7624], ["Hf", 0.3204, 0.8088, 0.8155], ["B", 0.1206, 0.9691, 0.3636], ["B", 0.4161, 0.6325, 0.6029], ["Hf", 0.7559, 0.4395, 0.6893], ["O", 0.9004, 0.4391, 0.5782], ["O", 0.921, 0.4533, 0.1899], ["O", 0.5621, 0.0157, 0.9936], ["O", 0.8212, 0.2488, 0.7244], ["N", 0.4872, 0.7053, 0.8789], ["O", 0.3552, 0.6105, 0.1242], ["B", 0.481, 0.9209, 0.6124], ["B", 0.1542, 0.1788, 0.8937], ["O", 0.8961, 0.9199, 0.1988], ["O", 0.7096, 0.5214, 0.5113], ["B", 0.4634, 0.558, 0.108], ["Hf", 0.9142, 0.5871, 0.9228], ["Hf", 0.751, 0.9795, 0.564], ["Hf", 0.3853, 0.6696, 0.2971], ["O", 0.0635, 0.6949, 0.2175], ["O", 0.4751, 0.902, 0.7362], ["O", 0.2074, 0.4689, 0.8996], ["O", 0.5481, 0.9891, 0.3157]]}, "structure_after_r2scan": {"lattice_angstrom": [[10.937, 0.169, -0.266], [0.169, 10.857, -0.187], [-0.266, -0.187, 11.276]], "sites_fractional": [["O", 0.1926, 0.0966, 0.9623], ["B", 0.1815, 0.6105, 0.958], ["O", 0.6789, 0.1875, 0.2563], ["N", 0.3758, 0.9389, 0.5256], ["B", 0.2057, 0.3882, 0.9689], ["O", 0.8634, 0.6912, 0.0986], ["B", 0.6886, 0.3023, 0.9459], ["O", 0.3527, 0.6856, 0.6662], ["O", 0.2359, 0.6906, 0.4474], ["Hf", 0.3367, 0.3448, 0.7118], ["O", 0.9282, 0.9891, 0.9519], ["Hf", 0.5316, 0.8446, 0.0303], ["O", 0.159, 0.3722, 0.6411], ["Hf", 0.7473, 0.5566, 0.1551], ["O", 0.929, 0.7186, 0.8375], ["O", 0.1629, 0.8529, 0.6974], ["O", 0.1415, 0.9682, 0.4004], ["Hf", 0.7199, 0.0092, 0.2766], ["B", 0.6774, 0.0922, 0.0063], ["O", 0.469, 0.4697, 0.055], ["O", 0.5882, 0.848, 0.575], ["B", 0.0663, 0.725, 0.12], ["Hf", 0.6051, 0.181, 0.7112], ["O", 0.9826, 0.1788, 0.1297], ["Hf", 0.6356, 0.7926, 0.765], ["O", 0.4555, 0.1922, 0.8218], ["N", 0.09, 0.6133, 0.047], ["O", 0.2265, 0.7096, 0.913], ["B", 0.9059, 0.1778, 0.4476], ["Hf", 0.8453, 0.4623, 0.4081], ["O", 0.9137, 0.4439, 0.8069], ["O", 0.5715, 0.6483, 0.104], ["Hf", 0.9208, 0.7815, 0.3386], ["O", 0.5181, 0.7682, 0.3338], ["O", 0.7041, 0.8422, 0.9261], ["Hf", 0.545, 0.3222, 0.2045], ["O", 0.2351, 0.2845, 0.8892], ["Hf", 0.9982, 0.3061, 0.6797], ["O", 0.8321, 0.0765, 0.4356], ["Hf", 0.4403, 0.1099, 0.4546], ["O", 0.0482, 0.84, 0.0786], ["Hf", 0.655, 0.7035, 0.4607], ["Hf", 0.3921, 0.1194, 0.9645], ["N", 0.4864, 0.6237, 0.5002], ["O", 0.7886, 0.7678, 0.6214], ["O", 0.2774, 0.1323, 0.3781], ["N", 0.0379, 0.1863, 0.8188], ["Hf", 0.8787, 0.0804, 0.8067], ["Hf", 0.9856, 0.772, 0.6763], ["O", 0.4329, 0.2181, 0.1063], ["O", 0.7029, 0.003, 0.7438], ["O", 0.9874, 0.1915, 0.5402], ["O", 0.4358, 0.4582, 0.8033], ["Hf", 0.1659, 0.5202, 0.5096], ["O", 0.0705, 0.618, 0.623], ["O", 0.6598, 0.3659, 0.8457], ["O", 0.7457, 0.5534, 0.9688], ["O", 0.4321, 0.8808, 0.1727], ["O", 0.6783, 0.871, 0.153], ["O", 0.1717, 0.3758, 0.0792], ["N", 0.6913, 0.3398, 0.0656], ["O", 0.001, 0.8089, 0.4948], ["O", 0.1915, 0.0259, 0.2111], ["Hf", 0.0748, 0.0327, 0.0804], ["O", 0.0256, 0.4915, 0.3854], ["O", 0.7645, 0.0723, 0.0923], ["Hf", 0.2074, 0.8578, 0.5232], ["Hf", 0.5177, 0.4229, 0.4821], ["Hf", 0.8312, 0.2654, 0.1799], ["N", 0.355, 0.4735, 0.5707], ["O", 0.496, 0.2694, 0.3747], ["O", 0.8908, 0.2698, 0.3635], ["O", 0.6146, 0.0884, 0.5526], ["O", 0.4206, 0.2209, 0.6037], ["O", 0.7508, 0.8653, 0.4056], ["B", 0.4949, 0.8784, 0.2777], ["Hf", 0.8387, 0.8677, 0.0548], ["Hf", 0.5596, 0.5421, 0.9041], ["Hf", 0.0978, 0.4948, 0.2055], ["O", 0.7079, 0.1711, 0.9138], ["O", 0.4943, 0.4846, 0.3028], ["O", 0.7201, 0.4161, 0.2748], ["O", 0.2408, 0.4941, 0.3234], ["N", 0.7987, 0.6381, 0.3339], ["O", 0.9218, 0.9649, 0.6754], ["O", 0.6137, 0.3421, 0.6199], ["O", 0.3749, 0.9317, 0.9419], ["O", 0.6627, 0.601, 0.7502], ["Hf", 0.329, 0.8001, 0.8094], ["B", 0.203, 0.044, 0.3311], ["B", 0.3996, 0.602, 0.5877], ["Hf", 0.7485, 0.4446, 0.6927], ["O", 0.8883, 0.4231, 0.5807], ["O", 0.9165, 0.4443, 0.1589], ["O", 0.5679, 0.0387, 0.9982], ["O", 0.8051, 0.228, 0.712], ["N", 0.4989, 0.7227, 0.8797], ["O", 0.3601, 0.6362, 0.1569], ["B", 0.4707, 0.898, 0.6034], ["B", 0.1447, 0.1866, 0.8872], ["O", 0.8934, 0.9284, 0.2312], ["O", 0.6945, 0.5178, 0.5094], ["B", 0.461, 0.5827, 0.1116], ["Hf", 0.9188, 0.5774, 0.9338], ["Hf", 0.7613, 0.9613, 0.5682], ["Hf", 0.3737, 0.6275, 0.3352], ["O", 0.0641, 0.6948, 0.2398], ["O", 0.4696, 0.9017, 0.7264], ["O", 0.2098, 0.4944, 0.9079], ["O", 0.5394, 0.9893, 0.3288]]}, "run_times": ["r²SCAN and HSE06 on the channel's crystal in our DFT code (8 atoms): 8 s on 16 vCPUs (Intel Xeon).", "melt, quench and vibrations of the glass with PET-MAD, 6 runs (110 atoms): 1,158 to 2,225 s each on 4 vCPUs (AMD EPYC, Intel Xeon).", "r²SCAN relaxation of the glass in our DFT code, 6 runs (110 atoms): 190 to 702 s each on 16 vCPUs (AMD EPYC, Intel Xeon).", "levels of the glass in our DFT code, once with HSE06 and twice with dielectric-dependent PBE0, 6 runs (110 atoms): 440 to 835 s each on 16 vCPUs (AMD EPYC, Intel Xeon).", "melt and quench of the insulator on the channel with PET-MAD, 10 runs (282 atoms): 1,174 to 3,328 s each on 16 vCPUs (AMD EPYC).", "r²SCAN relaxation of the stack in our DFT code, 10 runs (378 atoms): 289 to 834 s each on 16 vCPUs (AMD EPYC, Intel Xeon)."]}